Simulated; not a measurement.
{"formula": "CaLa4Sn15", "space_group": "P4/mmm", "property": "Mössbauer parameters", "of": {"nucleus": "119Sn"}, "method": {"name": "r²SCAN", "program": "dft", "known_error": "In our tests its isomer shifts missed 27 measured ones by 0.12 mm/s on average, and its splittings were typically a quarter off, and too large for tin(II)."}, "notes": ["The parameters are for atoms at rest. Velocities are for the γ ray of 23.87 keV. The splitting has the sign of eQVzz, for the excited level's tabulated quadrupole moment Q of −132 mb (Stone, IAEA, INDC(NDS)-0833, 2021). A site's number counts its element's sites in the structure's order.", "The isomer shift is against CaSnO₃ or SnO₂, from the density at the nucleus by a straight line that is fitted to the measured shifts of 27 sites. How well it ranks similar crystals hasn't been tested.", "Spin–orbit coupling is left out, which can move the gradients at and beside Sn. In our tests it moved some heavy elements' by next to nothing, and Bi's in Bi₂Se₃ by over half.", "The remaining notes are on the crystal's structure and ground state.", "r²SCAN puts grey tin, the reference for Sn, about 0.1 eV per atom too far below white tin, the metal (against the real difference in Mehl et al., arXiv:2010.07168). So a metal's formation energy can be about 0.1 eV too high for each Sn atom, as our fit to measured intermetallics also finds, with a wide scatter. That changes its energy above the hull only where elemental Sn is a competing phase."], "structure": {"cell": {"a": 4.781, "c": 24.009}, "sites": [["Ca", "1a", 0, 0, 0], ["La", "2g", 0, 0, 0.1997], ["La", "2g", 0, 0, 0.3993], ["Sn", "1c", 0.5, 0.5, 0], ["Sn", "2e", 0, 0.5, 0.5], ["Sn", "2h", 0.5, 0.5, 0.1977], ["Sn", "2h", 0.5, 0.5, 0.3997], ["Sn", "4i", 0, 0.5, 0.0971], ["Sn", "4i", 0, 0.5, 0.2991]], "relaxed_in": "r²SCAN", "starting_structure": "a calculated one from the Alexandria database"}, "values": {"sites": {"Sn1": {"isomer_shift_mm_per_s": 2.58, "quadrupole_splitting_mm_per_s": -0.86, "Vzz_1e21_V_per_m2": 10.3, "asymmetry": 0, "Vzz_axis": "along c"}, "Sn2": {"isomer_shift_mm_per_s": 2.48, "quadrupole_splitting_mm_per_s": -1.37, "Vzz_1e21_V_per_m2": 16.6, "asymmetry": 0.0, "Vzz_axis": "at right angles to c"}, "Sn3": {"isomer_shift_mm_per_s": 2.49, "quadrupole_splitting_mm_per_s": -1.51, "Vzz_1e21_V_per_m2": 18.3, "asymmetry": 0, "Vzz_axis": "along c"}, "Sn4": {"isomer_shift_mm_per_s": 2.48, "quadrupole_splitting_mm_per_s": -1.46, "Vzz_1e21_V_per_m2": 17.7, "asymmetry": 0, "Vzz_axis": "along c"}, "Sn5": {"isomer_shift_mm_per_s": 2.54, "quadrupole_splitting_mm_per_s": -1.25, "Vzz_1e21_V_per_m2": 15.0, "asymmetry": 0.03, "Vzz_axis": "at right angles to c"}, "Sn6": {"isomer_shift_mm_per_s": 2.47, "quadrupole_splitting_mm_per_s": -1.42, "Vzz_1e21_V_per_m2": 17.1, "asymmetry": 0.03, "Vzz_axis": "at right angles to c"}}, "mean_isomer_shift_mm_per_s": 2.5}, "ground_state": {"method": "r²SCAN", "program": "dft", "energy_above_hull_meV_per_atom": 13, "magnetic_order": "none"}, "notes_on_the_results": {"notes": ["By Löwdin's projections, Sn3's valence shell holds 1.52 s and 2.49 p electrons, of which the p orbital along the axis of Vzz holds 0.71 electrons, and the two across it 0.89 each on average; Sn4's valence shell holds 1.52 s and 2.49 p electrons, of which the p orbital along the axis of Vzz holds 0.71 electrons, and the two across it 0.89 each on average; Sn6's valence shell holds 1.52 s and 2.50 p electrons, of which the p orbital along the axis of Vzz holds 0.72 electrons, and the two across it 0.89 each on average. These counts move charge from anions to cations, so they compare only between sites with like neighbours, and to about 0.03 electron. In our tests an imbalance of under 0.2 electron followed the gradient poorly. In a few test crystals an s electron was worth about +3.6 mm/s of shift, and a p electron −0.4."]}, "run_times": {"this_property": ["r²SCAN single point with electric field gradients, 2 runs (20 atoms): 11 s (162 k-points) and 18 s (507 k-points) on 16 vCPUs (AMD EPYC).", "r²SCAN single point (20 atoms, 392 k-points): 69 s on 16 vCPUs (Intel Xeon).", "Together these used 26 vCPU-minutes."]}}